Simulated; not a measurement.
{"material": "amorphous Si₇₉Al₂₁ oxynitride with 51% N", "nominal_atomic_percent": {"Al": 8.37, "N": 30.68, "O": 29.48, "Si": 31.47}, "how_its_cells_were_made": "The learned potential PET-MAD-S 1.6 cooled 6 melts of about 98 atoms (starting temperature 3900 to 4300 K) at 85 to 95 K/ps, with its pressure corrected to DFT's, to 45% of their starting temperature, and then to 300 K in a few ps. VASP, in r²SCAN+rVV10 without spin, then relaxed each glass's atoms and volume at 0 K. Springs kept the hot anions from pairing. So fast a quench leaves more disorder than a real glass has, and the composition may really crystallise or unmix.", "cells": 6, "density": {"method": "The volume that VASP's r²SCAN+rVV10 gave after the learned potential's quench.", "known_error": "It was 4% from the measured density (root mean square) in 45 oxide glasses and dense films.", "g_per_cm3": 2.84}, "thermal_conductivity": {"method": "Calculated by the harmonic theory of Allen and Feldman, in r²SCAN+rVV10 without spin, by our plane-wave PAW DFT code. That relaxed each cell's atoms again at its volume, to 0.003 eV/Å, and found its force constants by perturbation theory, at 500 eV and Γ. They were interpolated to 4×4×4 wavevectors, with the long-ranged forces of the Born charges. A mode's diffusivity sums its couplings to the others by the heat flux, and we gave that sum's delta function a Gaussian's standard deviation of 1.7 to 1.8 meV, which is four spacings of the lower half of the modes. The modes have Bose–Einstein statistics, and the structure is frozen at every temperature. Anharmonicity, the long free paths of sound waves, any electrons' heat and a film's interfaces are left out.", "known_error": "It usually reads low, and it failed its check on films. For about 55 bulk oxide glasses at room temperature, it gave a median 0.8 of the measured value, and 0.65 to 1.1 for eight in ten. About a quarter of those were measured as diffusivities, which we multiplied by our own heat capacities. For 19 oxide and nitride films the median was 0.8 too, but that range was 0.5 to 1.6, and it predicted the changes between one laboratory's films no better than assuming none. In–Zn and In–Ga–Zn oxides read 0.45 to 0.75, and no oxide of Hf or Zr could be checked. Other temperatures are nearly unchecked, and the cold values can be much lower still, as Si₃N₄'s was at 100 K.", "numerical_tests": "In tests on three to fourteen oxide cells each, other k-points, a higher cutoff or HSE06 moved the value at 300 K by under 2%. Twice the atoms moved Al₂O₃'s by 2%, and SiO₂'s by −1 ± 8%. VASP's force constants, with our own sum, agreed within 3% in two cells.", "cautions": ["Some of these results are doubtful; see the notes after them."], "at_300_k_w_per_m_k": 1.21, "its_standard_error_over_the_cells": 0.03, "by_cell_at_300_k_w_per_m_k": {"1": 1.17, "2": 1.26, "3": 1.22, "4": 1.2, "5": 1.31, "6": 1.12}, "thermal_diffusivity_at_300_k_mm2_per_s": 0.596, "by_temperature_w_per_m_k": {"100 K": 0.472, "150 K": 0.741, "200 K": 0.945, "250 K": 1.1, "300 K": 1.21, "400 K": 1.37, "500 K": 1.46, "600 K": 1.53}, "notes_on_the_results": {"cautions": ["In cells 2, 3 and 5, halving or doubling the Gaussian changes the value at 100 K by 13 to 14%."]}}, "minimum_thermal_conductivity": {"method": "Cahill and Pohl's formula, for comparison, with the speeds of sound from Voigt's averages of VASP's r²SCAN+rVV10 elastic constants. For those a learned potential proposed how the ions follow a strain.", "known_error": "For about 75 oxides and nitrides, the value at 300 K was a median 1.0 times the measured one, and 0.7 to 1.6 for eight in ten. Such cells' Young's moduli average about a fifth under the measured ones, so the speeds are probably a tenth low.", "longitudinal_and_transverse_speeds_km_per_s": [8.6, 4.93], "at_300_k_w_per_m_k": 1.4, "at_high_temperature_w_per_m_k": 2.0}, "thermodynamics": {"method": "Our harmonic sums over the same r²SCAN+rVV10 modes of our DFT code, at constant volume.", "known_error": "They weren't checked against measurements. They leave out anharmonicity, expansion, the glass transition and the configurational entropy.", "heat_capacity_j_per_g_k": {"100 K": 0.197, "150 K": 0.353, "200 K": 0.493, "250 K": 0.614, "300 K": 0.716, "400 K": 0.869, "500 K": 0.97, "600 K": 1.04}, "vibrational_entropy_at_300_k_j_per_k_and_mole_of_atoms": 11.5, "zero_point_energy_mev_per_atom": 106.0}, "vibrations": {"method": "Our sums over the same harmonic r²SCAN+rVV10 modes and Allen–Feldman diffusivities of our DFT code, with the cells pooled. A participation ratio is 1 where all atoms share a mode's energy equally.", "known_error": "They weren't checked against measurements. In four cells of various glasses, VASP's wavenumbers agreed within about 5 cm⁻¹ (root mean square). So small a cell describes the lowest band poorly, and overstates a localised mode's participation ratio.", "columns": ["per cent of the modes", "their mean diffusivity in mm²/s", "per cent of the conductivity at 300 K", "their mean participation ratio at Γ", "per cent of the infrared intensity at Γ, by the Born charges of every cell"], "by_wavenumber_per_cm": {"0 to 100": [1.7, 1.724, 8.5, 0.26, 0.0], "100 to 200": [9.2, 0.856, 21.8, 0.47, 0.5], "200 to 300": [12.7, 0.706, 23.0, 0.47, 1.6], "300 to 400": [13.5, 0.613, 19.1, 0.49, 3.9], "400 to 500": [11.5, 0.498, 11.6, 0.47, 7.2], "500 to 600": [8.4, 0.438, 6.2, 0.42, 6.7], "600 to 700": [8.3, 0.366, 4.2, 0.36, 6.9], "700 to 800": [7.8, 0.225, 1.9, 0.29, 11.6], "800 to 900": [7.9, 0.209, 1.4, 0.23, 21.9], "900 to 1000": [6.9, 0.219, 1.0, 0.18, 17.8], "1000 to 1100": [7.1, 0.247, 0.9, 0.19, 15.0], "1100 to 1200": [4.1, 0.236, 0.4, 0.12, 5.3], "1200 to 1300": [0.8, 0.139, 0.0, 0.05, 1.0], "1300 to 1400": [0.1, 0.023, 0.0, 0.02, 0.5]}}, "dielectric_response": {"method": "Perturbation theory in r²SCAN+rVV10 by our DFT code, on a shifted 2×2×2 mesh, with the ions' part from the harmonic modes at Γ. One soft mode can dominate that part in a cell, so these are medians over every cell.", "known_error": "These weren't themselves checked against measurements. In 356 oxide cells both constants were a median 2% above those of a method in VASP, whose static constant erred by about 25% against measured oxides. That one was 1.6 to 1.8 times too high for five of nine films with much La or Zr, and only 0.4 to 0.6 of the four highest measured constants, those of Nb₂O₅, SrTa₂O₆, LaLuO₃ and a bismuth borate.", "electronic_dielectric_constant": 3.25, "static_dielectric_constant": 6.96, "mean_born_charges_e": {"Al": 2.74, "N": -2.24, "O": -1.9, "Si": 3.21}}, "run_times": ["r²SCAN+rVV10 relaxation, perturbation theory with a field and Allen–Feldman sums in our DFT code, 6 runs (98 to 100 atoms): 324 to 422 s each on 16 vCPUs (AMD EPYC)."]}